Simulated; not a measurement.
{"formula": "WSi2", "space_group": "I4/mmm", "property": "the elastic constants, and the bulk, shear and Young's moduli", "method": {"name": "small strains, starting from the crystal as relaxed in AM05", "program": "VASP 6.6.1", "run_in": "AM05", "as_run": ["VASP strained the relaxed crystal, in AM05."], "in_general": "The cell is strained slightly along each independent direction, its atoms are relaxed, and the elastic constants are read from the stresses, in the ground state's own method and magnetic order. The moduli are Hill's means for a dense polycrystal at 0 K. They say how a perfect crystal gives at first, and nothing of when it yields or breaks. Our DFT code, VASP or ABINIT gives the forces and stresses, and our own scripts fit the constants to them. Outside our DFT code they also relax the atoms, and they correct VASP's stress for its cutoff."}, "notes": ["VASP strained the relaxed crystal, in AM05."], "structure": {"cell": {"a": 3.193, "c": 7.805}, "sites": [["W", "2a", 0, 0, 0], ["Si", "4e", 0, 0, 0.3343]], "relaxed_in": "AM05", "starting_structure": "a measured one from the Crystallography Open Database"}, "values": {"bulk_modulus_in_GPa": 240, "shear_modulus_in_GPa": 205, "Young's_modulus_in_GPa": 479}, "notes_on_the_results": {"notes": ["Elastic constants in GPa (atoms relaxed under strains of about 2%, x along a and y in the plane of a and b): C₁₁ = 451, C₁₂ = 134, C₁₃ = 104, C₃₃ = 578, C₄₄ = 218, C₆₆ = 221.", "A polycrystal, by Hill's mean: bulk modulus 240 GPa, shear modulus 205 GPa, Young's modulus 479 GPa, Poisson's ratio 0.17."]}, "run_times": {"this_calculation": ["The learned potential PET-OMat, finite-difference Hessian to precondition DFT's relaxation, 4 runs (3 atoms): 11 to 12 s each on 4 vCPUs (AMD EPYC), summing to 45 s.", "VASP, AM05 relaxation in a fixed cell for the elastic constants, 4 runs (3 atoms, 23×23×23 k-mesh, 2 steps): 2.1 to 9.4 min each on 16 vCPUs, summing to 20 min.", "Together these used 5.4 vCPU-hours."]}}